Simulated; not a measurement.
{"material": "amorphous Hf₅₄Sr₄₆ oxide", "family": "amorphous high-κ oxides", "design": {"base": "Hf", "second": "Sr", "second_percent": 46, "third": null, "third_percent": 0, "fourth": null, "fourth_percent": 0, "nitrogen": 0}, "nominal_atomic_percent": {"Hf": 21.26, "O": 60.63, "Sr": 18.11}, "method": "One cell of this glass, which learned potentials quenched from the melt and DFT then relaxed. One cell's values scatter about the glass's. Springs kept the hot anions from pairing. So fast a quench leaves more disorder than a real glass has, and the composition may really crystallise or unmix. VASP then calculated the cells in r²SCAN+rVV10 at one k-point, without spin. A cell counts as relaxed if no force is over 0.15 eV/Å. A learned potential proposes how the ions follow a strain or a field, and directions in which it slides are pinned. That can leave one cell's modulus a fifth too high. The moduli are Voigt's averages, an upper bound. Neighbours are counted within 1.32 times the cation's usual distance to its three nearest anions, and their means are over the cations. The mean bond length averages each kind of bond's median. The formation energy is from the elements' crystals and molecules, whose runs had their own cutoff and k-meshes, with no correction. The electrons' responses are plain r²SCAN's. The spectrum is of independent electrons on a finer mesh, with the empty bands raised by HSE06's shift. Tauc's line is fitted where α is 30,000 to 200,000 per cm, and no gap is given where it ends well below the cells' lowest transitions. The index is at 633 nm, from ε∞ in a finite field, with that spectrum's dispersion.", "check_against_measurements": {"summary": "Against measurements on dense films and bulk glasses of oxides and oxynitrides, this method's mean error, and its root-mean-square error in a change, were: density 1% low and 5% (45 cases); Young's modulus 18% low and 21% (29 cases); index 1% high and 3% (34 cases); dielectric constant κ 3% low and 37% (76 cases); Tauc gap 13% low and 23% (31 cases, and 1 with no value). Over amorphous materials of all sorts, they were 1% high and 2% for 50 bond lengths, and 1% high and 13% for 53 coordination numbers. No formation energy or thermal conductivity was compared.", "properties": {"density": {"bar": "met", "least_change_taken_as_resolved": "12%"}, "Young's modulus": {"bar": "missed, with an error in a change of 21% (23% among films), against a bar of 11% and 64% for predicting no change", "least_change_taken_as_resolved": "26%"}, "refractive index": {"bar": "missed, with an error in a change of 4.1% among films, against a bar of 3.5% and 19% for predicting no change", "least_change_taken_as_resolved": "7%"}, "dielectric constant κ": {"bar": "missed, with an error in a change of 37% (45% among films), against a bar of 15% and 90% for predicting no change", "least_change_taken_as_resolved": "57%"}, "Tauc gap": {"bar": "missed, with an error in a change of 23%, against a bar of 9% and 39% for predicting no change", "least_change_taken_as_resolved": "26%"}, "mean bond length": {"bar": "missed, with an error in a change of 2.7% among films, against a bar of 2% and 22% for predicting no change", "least_change_taken_as_resolved": "4%"}, "mean coordination number": {"bar": "missed, with an error in a change of 13% (15% among films), against a bar of 10% and 69% for predicting no change", "least_change_taken_as_resolved": "17%"}}}, "atoms_in_the_cell": {"Hf": 21, "O": 60, "Sr": 18}, "density_g_per_cm3": 6.857, "youngs_modulus_gpa": 72.901, "mean_coordination": 6.256, "mean_bond_length_angstrom": 2.352, "formation_energy_ev_per_atom": -3.522, "static_dielectric_constant": 16.385, "refractive_index": 1.905, "tauc_gap_ev": 5.566, "bulk_modulus_gpa": 71.405, "shear_modulus_gpa": 27.41, "electronic_dielectric_constant": 3.528, "hse06_gap_between_levels_at_gamma_ev": 5.099, "failures": [], "structure_from_the_learned_potential": {"cubic_cell_side_angstrom": 11.547, "positions_angstrom": {"Hf": [[0.734, 7.847, 1.875], [6.354, 7.285, 2.083], [2.163, 1.073, 6.895], [7.434, 9.728, 8.439], [2.116, 9.484, 6.873], [6.362, 3.941, 6.267], [1.298, 8.481, 10.007], [6.153, 4.458, 10.224], [0.452, 4.515, 1.684], [1.753, 10.729, 0.862], [11.513, 5.394, 9.927], [9.071, 2.633, 8.338], [7.101, 7.68, 5.278], [1.021, 6.501, 7.127], [10.0, 0.371, 2.636], [9.019, 5.772, 0.914], [3.132, 4.029, 7.239], [6.444, 8.08, 10.631], [10.768, 11.501, 8.15], [4.915, 1.914, 4.521], [3.733, 1.834, 0.89]], "O": [[5.008, 5.881, 2.2], [6.359, 6.033, 6.041], [5.854, 0.242, 4.027], [8.301, 3.853, 6.853], [10.865, 6.363, 1.501], [2.15, 3.293, 1.215], [0.814, 8.179, 6.114], [0.202, 9.079, 0.286], [3.057, 0.283, 2.076], [7.464, 2.978, 9.495], [3.28, 0.827, 5.129], [1.925, 2.979, 6.02], [7.905, 6.109, 2.766], [10.518, 1.571, 4.046], [1.811, 6.103, 2.097], [6.647, 8.973, 6.644], [6.176, 8.446, 3.664], [4.381, 3.819, 5.543], [4.749, 3.542, 11.178], [5.414, 8.901, 9.154], [9.042, 10.637, 3.713], [8.529, 1.103, 1.575], [7.806, 7.693, 9.071], [11.374, 7.131, 8.722], [2.476, 0.73, 11.168], [4.412, 2.653, 2.726], [7.843, 7.464, 0.554], [9.538, 1.268, 6.949], [2.834, 5.893, 6.396], [9.859, 4.103, 1.786], [6.383, 11.348, 8.338], [5.218, 4.334, 8.165], [7.526, 4.544, 0.147], [10.009, 1.182, 9.586], [9.302, 10.105, 7.798], [7.589, 9.868, 10.548], [0.01, 3.916, 11.269], [5.261, 0.846, 0.076], [6.755, 3.133, 4.448], [0.273, 10.03, 9.14], [11.151, 5.543, 6.222], [2.659, 9.458, 10.993], [9.74, 6.071, 10.585], [3.132, 2.266, 8.291], [2.166, 9.256, 2.191], [0.77, 11.005, 6.413], [0.199, 0.186, 1.667], [3.612, 9.14, 5.708], [5.544, 8.72, 0.845], [1.324, 6.631, 10.909], [8.981, 7.484, 5.532], [3.177, 11.083, 7.774], [5.9, 1.884, 6.495], [1.606, 4.833, 8.547], [10.368, 4.046, 8.717], [0.495, 1.539, 7.872], [2.427, 8.081, 8.336], [11.255, 8.164, 3.436], [0.602, 4.053, 3.586], [5.422, 6.298, 10.388]], "Sr": [[8.07, 1.056, 5.065], [3.042, 5.145, 3.959], [4.035, 9.958, 3.434], [1.49, 1.725, 3.418], [9.709, 8.605, 10.464], [11.094, 3.162, 5.867], [4.249, 10.766, 9.993], [3.409, 5.642, 0.306], [4.708, 7.149, 7.705], [9.151, 6.156, 7.689], [6.829, 11.0, 1.218], [6.536, 3.872, 2.255], [1.221, 2.339, 9.96], [10.466, 9.432, 5.276], [9.277, 2.618, 11.508], [10.214, 6.058, 4.018], [5.183, 10.888, 6.345], [5.413, 1.795, 8.923]]}}, "structure_relaxed_by_dft": {"cubic_cell_side_angstrom": 11.503, "positions_angstrom": {"Hf": [[0.678, 7.824, 1.898], [6.195, 7.414, 1.889], [2.258, 1.091, 6.966], [7.611, 9.706, 8.174], [2.086, 9.5, 7.17], [6.306, 3.939, 6.211], [1.312, 8.322, 10.063], [6.071, 4.43, 10.134], [0.415, 4.553, 1.585], [1.656, 10.706, 0.913], [11.351, 5.266, 9.803], [8.966, 2.432, 8.335], [7.165, 7.6, 4.94], [1.038, 6.501, 7.123], [9.895, 0.446, 2.704], [8.892, 5.809, 0.886], [3.165, 4.058, 7.199], [6.472, 8.105, 10.356], [10.872, 11.447, 8.159], [4.849, 1.89, 4.538], [3.713, 1.837, 0.943]], "O": [[4.906, 5.959, 2.101], [6.444, 5.991, 5.854], [5.792, 0.213, 4.025], [8.222, 3.616, 6.781], [10.744, 6.402, 1.452], [2.128, 3.339, 1.071], [0.838, 8.247, 6.249], [0.143, 9.062, 0.278], [2.95, 0.319, 2.135], [7.366, 2.925, 9.486], [3.258, 0.721, 5.137], [1.963, 2.931, 6.001], [7.742, 6.338, 2.819], [10.485, 1.565, 4.152], [1.779, 6.12, 2.046], [6.774, 8.9, 6.374], [6.053, 8.583, 3.471], [4.355, 3.867, 5.458], [4.648, 3.489, 11.06], [5.515, 9.106, 8.863], [8.918, 10.596, 3.689], [8.394, 1.209, 1.723], [7.774, 7.586, 8.848], [11.291, 7.063, 8.722], [2.504, 0.653, 11.164], [4.306, 2.71, 2.751], [7.75, 7.49, 0.436], [9.696, 1.174, 6.94], [2.822, 5.902, 6.335], [9.73, 4.166, 1.803], [7.05, 0.046, 7.818], [5.226, 4.361, 8.067], [7.383, 4.563, 0.172], [9.924, 1.074, 9.584], [9.559, 9.89, 7.755], [7.691, 9.814, 10.231], [11.385, 3.831, 11.203], [5.278, 0.825, 0.27], [6.699, 3.038, 4.428], [0.595, 9.933, 9.0], [11.134, 5.529, 6.189], [2.628, 9.268, 11.143], [9.597, 5.952, 10.515], [3.235, 2.344, 8.292], [2.009, 9.306, 2.317], [0.851, 11.039, 6.482], [0.101, 0.242, 1.674], [3.591, 9.065, 5.974], [5.494, 8.827, 0.567], [1.198, 6.448, 10.898], [9.002, 7.423, 5.422], [3.306, 11.115, 7.929], [5.679, 1.888, 6.47], [1.571, 4.787, 8.486], [10.237, 3.917, 8.613], [0.636, 1.539, 8.044], [2.479, 7.906, 8.442], [11.226, 8.021, 3.519], [0.604, 4.056, 3.479], [5.399, 6.322, 10.24]], "Sr": [[7.982, 1.003, 5.269], [2.987, 5.136, 3.89], [3.763, 10.002, 3.686], [1.431, 1.752, 3.49], [9.69, 8.494, 10.323], [11.088, 3.132, 6.025], [4.294, 10.567, 10.326], [3.365, 5.626, 0.221], [4.759, 7.254, 7.449], [9.045, 6.048, 7.516], [6.712, 10.992, 1.789], [6.439, 3.959, 2.316], [1.45, 2.443, 10.036], [10.463, 9.392, 5.286], [9.145, 2.6, 11.497], [10.172, 5.921, 3.97], [5.206, 10.779, 6.4], [5.45, 1.575, 8.867]]}}, "run_times": ["melt and quench on the learned potential PET-MAD-S 1.6 (with VASP's single points, to correct its pressure), 6 runs (99 atoms): 5,828 to 7,286 s each on 4 vCPUs (Intel Xeon).", "r²SCAN+rVV10 relaxation in VASP, 6 runs (99 atoms): 505 to 1,913 s each on 16 vCPUs (AMD EPYC, Intel Xeon).", "r²SCAN response to a field in VASP, 4 runs (99 atoms): 1,070 to 2,407 s each on 16 vCPUs (AMD EPYC, Intel Xeon).", "r²SCAN+rVV10 force constants in VASP, 4 runs (99 atoms): 557 to 856 s each on 16 vCPUs (AMD EPYC, Intel Xeon).", "r²SCAN+rVV10 elastic constants in VASP, 6 runs (99 atoms): 838 to 1,699 s each on 16 vCPUs (AMD EPYC, Intel Xeon).", "HSE06 levels in VASP, 4 runs (99 atoms): 261 to 386 s each on 16 vCPUs (AMD EPYC).", "r²SCAN optical spectrum in VASP, 4 runs (99 atoms): 525 to 1,465 s each on 16 vCPUs (AMD EPYC, Intel Xeon)."]}